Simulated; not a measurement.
{"material": "amorphous SiO₂/largely crystalline HfO₂ with an oxide layer of 50% Ta and 50% Tl", "family": "dipole layers between amorphous silica and largely crystalline hafnia", "design": {"dopant": "Tl", "codopant": "Ta", "share": 50}, "added_cations_1e14_per_cm2": {"Ta": 3.63, "Tl": 3.63}, "method": "Learned potentials made this structure. NEP89 quenched the two films, and PET-MAD relaxed them, and then, with every mass set to 25 u, melted the middle of the stack at 5000 K, held it at 3200 K for 4.5 ps, cooled it to 1400 K in 9 ps and then to 100 K, and relaxed it. r²SCAN at 500 eV (PAW, Γ point, dipole correction) then relaxed it for up to 12 steps, towards 0.12 eV/Å. Atoms tagged 0 stayed where the potentials put them, and those tagged 2 moved as one body. The undoped stacks' and crystalline oxides' values were calculated beforehand in the DFT code, with the same PAW files. A threshold shift is the vacuum step of a blank, which is the same stack with a layer of HfO₂, less this stack's.", "check_against_measurements": "This method missed its check: for six elements, differences between mean shifts were 0.32 V off, where 0.25 was allowed and predicting no change gives 0.44. That supports a large change's direction, and not its size. The other quantities are unchecked. No measured shift was compared for Tl.", "limits": "There is no silicon channel, gate metal or fixed charge, and the layer was put at the interface by hand. The potentials have no explicit long-range electrostatics. PET-MAD's energies favour large dipoles more than r²SCAN's do, so it probably exaggerates differences between layers. The slab's free faces can set its gap. The melt's height is fixed by an assumed volume for each oxide, which the added thickness mostly repeats.", "note": "This is one small glass. Its step scatters from glass to glass by 0.6 to 1.2 V, depending on the layer, so only the mean of many is a prediction. A state's shares are as the DFT code divides it among the atoms, and another division would give other shares.", "zero_of_the_shifts": "The blank only adds HfO₂ to HfO₂, which should shift nothing, yet its vacuum step lies 0.26 ± 0.05 V from that of the stack with no layer, for an unknown cause. So the zero of these shifts is unsure by about that much, and those from the blank were mostly more negative than the measured ones.", "threshold_shift_of_all_cells_V": {"mean": -0.627, "standard_error": 0.073, "cells": 128, "mean_from_the_stack_with_no_layer": -0.362}, "r2SCAN": {"vacuum_step_hafnia_less_silica_eV": -1.125, "slab_gap_eV": 3.88, "highest_filled_state_shares": {"O": 0.66, "Si": 0.03, "Hf": 0.0, "Ta": 0.01, "Tl": 0.3}, "lowest_empty_state_shares": {"O": 0.34, "Si": 0.01, "Hf": 0.06, "Ta": 0.58, "Tl": 0.02}, "threshold_shift_V": -0.555, "largest_force_left_eV_per_angstrom": 0.095, "dopants": {"Ta": {"effective_coordination_number": 5.08, "oxygen_bond_angstrom": 1.944, "share_of_its_oxygens_on_Si": 0.22, "share_of_its_oxygens_on_Hf": 0.61}, "Tl": {"effective_coordination_number": 3.47, "oxygen_bond_angstrom": 2.719, "share_of_its_oxygens_on_Si": 0.62, "share_of_its_oxygens_on_Hf": 0.38}}, "Si_O_Si_bridges": 43, "oxygens_on_one_Si": 10, "O_O_bonds": 0}, "structure_from_the_learned_potentials": {"cell_angstrom": [10.5, 10.5, 30.0], "elements": "O O Si O O Si O Si Si O O O Si O O O O O O O O O O Si O O O O O Si Si O Si Si O O O O Si O O O O Si Si O Si Si Si O O Si Si O Si O O O Si O O O Si O Si O O Si O O O Si O O Hf O O O Hf O Hf O O O O O O Hf O O Hf O O O O O Hf O Hf O Hf O Hf O Hf Hf O Hf Hf Hf O Hf O O Hf O O Hf O Hf O Hf O O O O O O O O Hf Hf O Hf O O O O Hf O Hf O O O O Ta O O O O Tl Ta O O O O Ta Tl Ta Tl O Tl O O", "tags": "10111001000001111011110001100110010111100010001010000010110100100001101012122121121112211211112112221122221222212121212211221221111211122221121211111111111111111111", "positions_angstrom": [[5.782, 7.415, 10.918], [4.267, 9.809, 9.077], [3.49, 10.071, 12.193], [3.538, 1.327, 15.93], [7.4, 8.766, 14.953], [1.011, 0.326, 7.03], [6.202, 9.382, 7.157], [5.962, 1.119, 12.616], [4.406, 6.244, 7.499], [1.91, 1.123, 5.928], [3.037, 5.492, 7.889], [6.726, 3.792, 5.469], [10.164, 8.204, 6.917], [0.97, 6.408, 10.448], [9.491, 9.879, 13.672], [2.962, 0.369, 13.513], [8.912, 3.446, 11.768], [7.624, 4.59, 7.887], [2.982, 8.034, 9.9], [6.991, 0.283, 13.52], [2.589, 2.984, 14.1], [2.442, 10.356, 10.944], [8.337, 10.475, 8.147], [10.288, 6.881, 9.459], [7.386, 8.302, 9.196], [2.015, 4.103, 9.688], [7.669, 8.613, 12.134], [5.408, 3.419, 7.751], [9.9, 5.67, 8.453], [4.125, 7.471, 11.01], [7.97, 9.464, 13.539], [10.489, 1.35, 7.735], [3.357, 1.663, 6.455], [2.097, 5.274, 10.828], [8.288, 2.269, 6.816], [0.114, 7.354, 17.38], [3.732, 8.452, 12.298], [1.793, 4.631, 12.28], [7.431, 7.81, 10.732], [9.252, 4.658, 5.965], [2.946, 2.609, 7.736], [0.332, 9.541, 6.304], [3.571, 5.946, 11.064], [2.288, 4.052, 8.065], [7.985, 3.82, 6.497], [8.599, 2.178, 9.451], [7.841, 2.889, 10.75], [4.647, 9.438, 7.536], [2.738, 9.62, 9.518], [0.233, 6.815, 6.282], [1.908, 10.267, 8.254], [6.268, 4.406, 8.74], [8.918, 1.454, 8.054], [4.84, 5.424, 6.133], [3.552, 1.695, 14.361], [10.433, 8.205, 8.531], [1.019, 5.256, 14.638], [6.693, 3.955, 10.202], [7.622, 9.087, 7.811], [8.93, 7.009, 10.525], [4.16, 0.255, 6.683], [5.475, 5.844, 8.707], [1.343, 2.386, 17.468], [4.175, 7.852, 7.289], [10.364, 5.351, 6.921], [8.543, 8.26, 6.758], [1.026, 4.237, 7.064], [2.27, 4.591, 13.858], [7.87, 7.64, 17.52], [4.233, 2.712, 5.539], [6.833, 1.845, 11.496], [5.255, 3.833, 6.154], [8.055, 4.121, 20.756], [6.704, 0.656, 24.47], [6.764, 2.422, 20.38], [6.707, 4.155, 24.48], [1.452, 0.654, 24.471], [0.367, 0.715, 20.788], [2.748, 9.396, 24.102], [2.767, 2.257, 18.294], [7.086, 5.898, 20.445], [9.474, 2.403, 22.711], [6.045, 0.606, 20.878], [0.415, 2.512, 18.889], [8.494, 1.949, 19.485], [9.145, 7.655, 24.523], [6.752, 5.902, 22.519], [4.432, 4.246, 19.028], [5.562, 4.155, 20.809], [6.748, 9.405, 22.513], [1.807, 5.906, 20.309], [2.991, 0.811, 20.651], [2.829, 7.847, 20.403], [5.544, 7.639, 20.727], [6.753, 2.412, 22.517], [8.05, 3.885, 17.744], [9.47, 3.983, 19.357], [1.5, 5.9, 22.519], [2.75, 2.399, 24.105], [6.704, 7.657, 24.472], [6.926, 9.268, 20.442], [8.66, 9.673, 19.552], [8.0, 9.402, 24.097], [4.22, 9.398, 22.711], [0.086, 0.653, 22.997], [8.001, 2.401, 24.101], [4.778, 7.519, 16.913], [8.001, 5.902, 24.104], [2.749, 5.897, 24.106], [0.086, 7.652, 22.998], [3.894, 7.649, 24.529], [4.315, 0.841, 17.76], [3.898, 4.148, 24.531], [0.604, 1.034, 17.004], [5.335, 7.65, 23.001], [0.583, 9.454, 18.901], [4.223, 5.9, 22.718], [9.859, 0.588, 18.719], [1.452, 7.649, 24.474], [0.089, 4.153, 23.001], [2.91, 4.059, 20.418], [1.947, 9.645, 20.369], [9.145, 0.65, 24.522], [9.472, 9.404, 22.706], [3.443, 6.02, 18.99], [3.893, 0.644, 24.524], [1.503, 2.409, 22.518], [3.445, 9.7, 18.598], [0.349, 4.15, 20.926], [5.39, 2.314, 18.801], [4.378, 7.866, 18.929], [5.34, 4.152, 23.005], [0.734, 5.252, 18.662], [1.806, 2.364, 20.494], [5.041, 1.985, 13.682], [4.225, 2.402, 22.718], [1.499, 9.4, 22.515], [9.148, 4.151, 24.525], [5.334, 0.65, 22.999], [8.103, 7.604, 20.69], [9.633, 7.853, 19.147], [1.456, 4.152, 24.479], [6.061, 9.182, 18.619], [9.473, 5.902, 22.715], [8.567, 10.405, 17.092], [0.735, 5.697, 16.658], [3.662, 5.396, 14.256], [1.09, 3.703, 16.644], [5.852, 0.223, 16.6], [6.346, 5.599, 15.827], [0.771, 9.373, 15.473], [4.33, 5.878, 16.016], [0.315, 7.402, 20.724], [4.273, 4.329, 16.987], [4.929, 0.182, 11.804], [9.274, 5.558, 16.112], [7.132, 9.305, 16.78], [7.554, 2.264, 15.746], [7.703, 5.666, 17.13], [9.229, 5.531, 13.083], [8.742, 5.896, 19.042], [10.484, 1.506, 12.573], [6.07, 5.652, 18.701], [2.48, 6.361, 16.45]]}, "structure_after_r2SCAN": {"cell_angstrom": [10.5, 10.5, 30.0], "elements": "O O Si O O Si O Si Si O O O Si O O O O O O O O O O Si O O O O O Si Si O Si Si O O O O Si O O O O Si Si O Si Si Si O O Si Si O Si O O O Si O O O Si O Si O O Si O O O Si O O Hf O O O Hf O Hf O O O O O O Hf O O Hf O O O O O Hf O Hf O Hf O Hf O Hf Hf O Hf Hf Hf O Hf O O Hf O O Hf O Hf O Hf O O O O O O O O Hf Hf O Hf O O O O Hf O Hf O O O O Ta O O O O Tl Ta O O O O Ta Tl Ta Tl O Tl O O", "tags": "10111001000001111011110001100110010111100010001010000010110100100001101012122121121112211211112112221122221222212121212211221221111211122221121211111111111111111111", "positions_angstrom": [[5.798, 7.288, 10.88], [4.267, 9.809, 9.077], [3.457, 9.861, 12.122], [3.564, 1.035, 15.781], [7.448, 8.46, 14.713], [1.011, 0.326, 7.03], [6.202, 9.382, 7.157], [5.913, 0.934, 12.485], [4.406, 6.244, 7.499], [1.91, 1.123, 5.928], [3.037, 5.492, 7.889], [6.726, 3.792, 5.469], [10.164, 8.204, 6.917], [0.982, 6.398, 10.438], [9.47, 9.848, 13.572], [2.924, 0.117, 13.444], [8.784, 3.308, 11.851], [7.624, 4.59, 7.887], [3.043, 7.933, 9.786], [6.934, 0.101, 13.397], [2.544, 2.696, 13.918], [2.373, 10.166, 10.915], [8.337, 10.475, 8.147], [10.288, 6.881, 9.459], [7.386, 8.302, 9.196], [1.948, 4.053, 9.643], [7.696, 8.542, 12.018], [5.408, 3.419, 7.751], [9.9, 5.67, 8.453], [4.142, 7.336, 10.927], [7.981, 9.341, 13.416], [10.489, 1.35, 7.735], [3.357, 1.663, 6.455], [2.075, 5.214, 10.768], [8.288, 2.269, 6.816], [0.173, 6.902, 17.106], [3.703, 8.253, 12.234], [1.78, 4.44, 12.138], [7.427, 7.709, 10.676], [9.252, 4.658, 5.965], [2.946, 2.609, 7.736], [0.332, 9.541, 6.304], [3.571, 5.823, 10.976], [2.288, 4.052, 8.065], [7.985, 3.82, 6.497], [8.599, 2.178, 9.451], [7.773, 2.804, 10.749], [4.647, 9.438, 7.536], [2.739, 9.529, 9.468], [0.233, 6.815, 6.282], [1.908, 10.267, 8.254], [6.268, 4.406, 8.74], [8.918, 1.454, 8.054], [4.84, 5.424, 6.133], [3.54, 1.448, 14.235], [10.433, 8.205, 8.531], [1.063, 4.97, 14.454], [6.676, 3.921, 10.197], [7.622, 9.087, 7.811], [8.919, 6.928, 10.473], [4.16, 0.255, 6.683], [5.475, 5.844, 8.707], [1.449, 1.918, 17.179], [4.175, 7.852, 7.289], [10.364, 5.351, 6.921], [8.543, 8.26, 6.758], [1.026, 4.237, 7.064], [2.304, 4.302, 13.672], [7.934, 7.172, 17.223], [4.233, 2.712, 5.539], [6.745, 1.692, 11.355], [5.255, 3.833, 6.154], [8.159, 3.618, 20.476], [6.822, 0.129, 24.174], [6.875, 1.913, 20.09], [6.825, 3.628, 24.184], [1.57, 0.127, 24.175], [0.474, 0.209, 20.483], [2.866, 8.869, 23.806], [2.845, 1.834, 18.078], [7.184, 5.388, 20.157], [9.592, 1.876, 22.415], [6.157, 0.094, 20.584], [0.493, 2.02, 18.582], [8.601, 1.449, 19.211], [9.263, 7.128, 24.227], [6.87, 5.375, 22.222], [4.524, 3.737, 18.751], [5.674, 3.65, 20.514], [6.867, 8.878, 22.217], [1.929, 5.402, 20.042], [3.091, 0.315, 20.333], [2.927, 7.348, 20.123], [5.65, 7.122, 20.441], [6.871, 1.885, 22.22], [8.133, 3.4, 17.49], [9.557, 3.487, 19.072], [1.618, 5.373, 22.222], [2.869, 1.872, 23.808], [6.822, 7.13, 24.176], [7.031, 8.754, 20.166], [8.75, 9.176, 19.262], [8.118, 8.875, 23.801], [4.338, 8.871, 22.415], [0.204, 0.126, 22.701], [8.119, 1.874, 23.805], [4.895, 7.062, 16.647], [8.119, 5.375, 23.807], [2.867, 5.37, 23.81], [0.204, 7.125, 22.701], [4.012, 7.122, 24.232], [4.376, 0.382, 17.54], [4.017, 3.621, 24.234], [0.74, 0.543, 16.719], [5.453, 7.123, 22.704], [0.67, 8.951, 18.607], [4.341, 5.373, 22.422], [9.96, 0.093, 18.433], [1.57, 7.122, 24.177], [0.207, 3.626, 22.705], [3.022, 3.561, 20.168], [2.043, 9.146, 20.066], [9.263, 0.123, 24.226], [9.59, 8.877, 22.409], [3.559, 5.516, 18.736], [4.011, 0.117, 24.228], [1.621, 1.882, 22.221], [3.513, 9.197, 18.314], [0.455, 3.616, 20.634], [5.488, 1.819, 18.53], [4.459, 7.378, 18.655], [5.458, 3.625, 22.709], [0.83, 4.788, 18.42], [1.896, 1.877, 20.189], [4.997, 1.79, 13.548], [4.343, 1.875, 22.421], [1.617, 8.873, 22.218], [9.266, 3.624, 24.228], [5.452, 0.123, 22.702], [8.206, 7.099, 20.413], [9.73, 7.361, 18.892], [1.574, 3.625, 24.183], [6.135, 8.691, 18.366], [9.591, 5.375, 22.418], [8.628, 9.987, 16.835], [0.823, 5.259, 16.436], [3.721, 5.059, 14.011], [1.164, 3.245, 16.374], [5.875, -0.244, 16.368], [6.437, 5.125, 15.548], [0.803, 8.965, 15.159], [4.43, 5.42, 15.777], [0.423, 6.904, 20.452], [4.37, 3.839, 16.702], [4.879, -0.019, 11.697], [9.347, 5.073, 15.866], [7.189, 8.873, 16.567], [7.71, 1.837, 15.5], [7.775, 5.19, 16.871], [9.207, 5.4, 13.064], [8.826, 5.406, 18.762], [10.509, 1.382, 12.365], [6.169, 5.143, 18.407], [2.596, 5.872, 16.302]]}, "run_times": ["melt and quench of 2 cells with the learned potential PET-MAD, 64 runs (164 atoms): 2,117 to 5,622 s each on 4 vCPUs (AMD EPYC, Intel Xeon).", "r²SCAN relaxation, 128 runs (164 atoms): 115 to 777 s each on 16 vCPUs (AMD EPYC, Intel Xeon).", "HSE06 single point, 4 runs (164 atoms): 643 to 810 s each on 16 vCPUs (AMD EPYC)."]}